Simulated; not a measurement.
{"formula": "Hf4AlSi", "space_group": "I422", "property": "plasma frequency and Fermi velocity", "method": {"name": "r²SCAN", "program": "The DFT code and BoltzTraP2 26.3.1", "known_error": "In our tests on 28 metals, its plasma frequencies missed the measured ones by 13% in the median and were mostly too high, most of all in the magnets Fe and FeSn, at 1.7 and 2.6 times the measured."}, "notes": ["BoltzTraP2 interpolated the bands from 1183 irreducible k-points. The sums over the Fermi surface are at 300 K, without spin–orbit coupling. The plasma frequency is Drude's, unscreened. All electrons are taken to have one mean free path λ, which isn't calculated. Correlations that make electrons heavier are left out."], "values": {"plasma_frequency_eV": 3.25, "rms_fermi_velocity_1e5_m_per_s": 3.52, "resistivity_times_mean_free_path_1e-16_ohm_m2": 17.4, "lowest_plasma_frequency_eV": 2.91, "highest_plasma_frequency_eV": 3.85, "resistivity_times_mean_free_path_along_best_axis_1e-16_ohm_m2": 12.3, "resistivity_times_mean_free_path_along_worst_axis_1e-16_ohm_m2": 22.0}, "structure": {"cell": {"a": 6.671, "c": 5.217}, "sites": [["Hf", "8j", 0.1541, 0.6541, 0.25], ["Al", "2a", 0, 0, 0], ["Si", "2b", 0, 0, 0.5]], "relaxed_in": "r²SCAN", "starting_structure": "a calculated one from the Materials Project"}, "ground_state": {"method": "r²SCAN", "program": "dft", "energy_above_hull_meV_per_atom": 10, "magnetic_order": "none"}, "notes_on_the_results": {"notes": ["The plasma frequency is 2.91 eV in the ab plane and 3.85 along c, with a root mean square of 3.25. On their own k-mesh, these sums have 0.63 states per eV and atom at the Fermi level.", "The resistivity times λ is 22.0 × 10⁻¹⁶ Ω m² in the ab plane and 12.3 along c, with a harmonic mean of 17.4."]}, "run_times": {"this_property": ["r²SCAN single point with band energies, 2 runs (6 atoms, 360 k-points): 18 s (bands at 75 k-points) and 25 s (bands at 196 k-points) on 4 vCPUs (AMD EPYC).", "r²SCAN single point with band energies, 5 runs (6 atoms, 360 k-points): from 10 s (bands at 434 k-points) to 27 s (bands at 1,183 k-points) on 16 vCPUs (AMD EPYC), summing to 81 s.", "BoltzTraP2, band interpolation and Boltzmann transport, 4 runs (6 atoms, 5 bands): from 4 s (75 irreducible k-points) to 11 s (1,183 irreducible k-points) on 4 vCPUs (Intel Xeon), summing to 24 s.", "Together these used 26 vCPU-minutes."]}}